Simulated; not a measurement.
{"series": "Guests put into the same voids of amorphous Ta₄₀W₃₅Si₂₅, in which only the guest changes", "guest": "P", "host": "amorphous Ta₄₀W₃₅Si₂₅", "what": "One extra P atom, put in turn into each cell's roomiest void and the roomiest that lies 4.5 Å or more from that, and the lowest way that was found out of the place in which it comes to rest. That can be the site of a host atom, which it has pushed away. These are single hops, often uphill or with neighbours moving too, and not a path across the film.", "method": "Plane-wave PAW DFT in our DFT code, in neutral cells at the host's own lattice, with a Gaussian smearing of 0.1 eV and no vibrational terms. r²SCAN relaxed the atoms to about 0.025 eV/Å, and ran climbing-image elastic bands to 0.06, at the one k-point (¼, ¼, ¼) and without the program's default test that a top has only one unstable direction. Its energies are single points with a search for lower electronic states, on a shifted 2×2×2 mesh, with a smooth cutoff centred on 510 eV, and are extrapolated to no smearing. PBEsol and RPBE have the same structures, scaled to the host's volume in that functional, with no relaxation or search of their own, so a very low barrier can come out negative. They start from r²SCAN's state, or for a foreign guest from V to Ni afresh, with a moment on it.", "search": "The learned potential PET-MAD-S 1.6 let the guest fall, up to six times, to any lower state that it found within 2 Å or behind a barrier under 0.3 eV. It then pulled it in up to 16 directions until it rested in a well 2 Å or more away, and relaxed up to six of those paths. r²SCAN ran up to four of the lowest. From r²SCAN's start, another learned potential then made bands to up to 32 points around the guest, and r²SCAN ran up to three of the lowest. Where r²SCAN met a lower start, both searches proposed again from there, for up to six rounds in all. r²SCAN's lowest band from the last start that moves the guest 1.8 Å or more is given, with any that ends in a well preferred.", "definitions": "The solution energy is the cell's with the guest, less the host's and that of an atom of the guest's element. Where the host relaxed to a lower state once the guest was taken out, that state is the reference (host_settled_by_eV). The barrier is the path's top over its start, and the top over the element is the sum of those two. Any settling of the glass along the path counts in its top and end. An element's reference is its crystal, relaxed in each functional: black P, which swells by over 30% in RPBE. A rate is (kT/h) exp(−barrier/kT), with that prefactor assumed, for a guest that is already at the start. It ignores the hop back, and so is no rate of diffusion. Neighbours lie within 0.45 Å of the sum of the two covalent radii. Charges and volumes are Bader's, and are null where the program warned of unstable basins at or beside the guest, and for Be, whose charges proved erratic. Moments are Hirshfeld's, and in a host that is otherwise no magnet a small one on the cell alone may be an artefact. atoms_near lists those within 3.6 Å of the guest, by their x, y and z from it in Å. band is at the one k-point, and gives each image's distance of the guest from its start in Å, and its energy in eV. Of the other bands, an unfinished one was usually stopped as too high, so its top is no saddle, and one to no well ends under 0.05 eV below its top. band's_warnings are the program's own codes. estimated_change_at_a_relaxed_volume_eV comes from the pressures and the bulk modulus, and isn't included in any value.", "lab_check": "This missed its check. It rests on three loose measurements of Cu's activation energy, with a mark of 25% on average. The last probably includes the energy of solution, and our mean top over the element is 58% under it. We found no value that we could use for amorphous Ta–N, Ta–Si–N, Ti–Si–N, W–N or a carbide. In 32 scored cases in metallic glasses the same barrier was on average 53% off, and too low in all. So these single hops' barriers and rates shouldn't be taken for those of long-range diffusion. No solution energy was checked.", "known_errors": "Sites differ, so in nitrides and carbides a case's mean solution energy has a standard error of about 0.24 eV (34% of its typical size), and its mean barrier one of 0.23 eV (18%). In other hosts those are 0.16 eV (26%) and 0.18 eV (16%). A missed path leaves a barrier too high, and a missed site leaves a solution energy too high and usually its barrier too low. A settling of the glass that no run exposed counts as binding, and leaves a solution energy too low. The later rounds of the search lowered the first round's top by over 0.1 eV in 161 of 791 voids. In 5% of hops the motion across the top is chiefly the host's, so the barrier of the guest's own step may differ. In 15 cases, a search twice as hard from another seed moved 90 solution energies by a mean of 0.24 eV (31% of their mean size): 22 down and 14 up by over 0.1 eV, and at worst by 2.0. It moved 88 barriers by a mean of 0.29 eV (22% of their mean size): 22 down and 24 up by over 0.1 eV, and at worst by 2.5. It moved those 15 cases' mean barriers by a mean of 0.16 eV (12% of their mean size). Going from the one k-point to the mesh moved 1309 barriers of voids and vacancies by a mean of 0.05 eV (5% of their mean size), and a 3×3×3 mesh then moved 16 voids' barriers by a mean of 0.02 eV (1% of their mean size). VASP's r²SCAN, on the same structures, differed from 23 barriers by a mean of 0.005 eV (0.5% of their mean size). The test of a top's order left 13 voids' barriers unchanged, 12 of them in metallic glasses. Three more, in trial cells of nitrides, gave no comparison, as the repeat found a lower start. No larger cell was tried.", "the_host": {"cells": "3 periodic cells with no surface, chosen from four or five for a low energy and no strong Bragg peak, though so small a cell can be partly ordered or demixed. Learned potentials quenched them from the melt (NEP89, under 1 GPa, at about 4 and 60 K/ps). The learned PET-MAD-S 1.6 annealed each briefly and kept whichever of 570 or more local disturbances, swaps of unlike atoms among them, lowered it, and r²SCAN relaxed it to about zero stress. Such a glass can still settle further, and a deposited film can be more porous, less pure or crystalline.", "atoms_in_a_cell": {"Si": 25, "Ta": 40, "W": 35}, "in_r²SCAN_without_spin": {"density_g_cm3": 14.7, "one_cell's_rough_bulk_modulus_GPa": 240, "states_at_the_Fermi_level_per_eV_and_atom": 0.52, "mean_Bader_charges_e": {"Si": -0.92, "Ta": 0.78, "W": -0.23}}}, "over_the_voids": {"solution_energy_eV": {"count": 6, "mean": {"r²SCAN": -0.62, "PBEsol": -0.82, "RPBE": -0.5}, "r²SCAN's_range": [-0.99, 0.28], "r²SCAN's_standard_error": 0.2, "methods'_agreement_beyond_0.05_eV": {"on_each_member's_sign": {"agree": 6, "disagree": 0}, "on_each_pair's_order": {"agree": 12, "disagree": 2, "too_close_to_tell": 1}}}, "barrier_eV": {"count": 6, "mean": {"r²SCAN": 1.22, "PBEsol": 1.15, "RPBE": 1.1}, "r²SCAN's_range": [0.72, 2.38], "r²SCAN's_standard_error": 0.24, "methods'_agreement_beyond_0.05_eV": {"on_each_member's_sign": {"agree": 6, "disagree": 0}, "on_each_pair's_order": {"agree": 10, "disagree": 1, "too_close_to_tell": 4}}}, "top_over_the_element_eV": {"count": 6, "mean": {"r²SCAN": 0.6, "PBEsol": 0.33, "RPBE": 0.6}, "r²SCAN's_range": [-0.21, 1.44], "r²SCAN's_standard_error": 0.28, "methods'_agreement_beyond_0.05_eV": {"on_each_member's_sign": {"agree": 4, "disagree": 1, "too_close_to_tell": 1}, "on_each_pair's_order": {"agree": 13, "disagree": 1, "too_close_to_tell": 1}}}}, "voids": [{"cell": 1, "solution_energy_eV": {"r²SCAN": -0.99, "PBEsol": -1.05, "RPBE": -0.73}, "barrier_eV": {"r²SCAN": 1.18, "RPBE": 1.04}, "top_over_the_element_eV": {"PBEsol": -0.04, "RPBE": 0.31}, "end_over_start_eV": {"r²SCAN": 0.67, "PBEsol": 0.53, "RPBE": 0.62}, "log10_of_the_hop's_rate_per_s": {"100 °C": {"r²SCAN": -3.0, "PBEsol": -0.8, "RPBE": -1.2, "spread": 2.2}, "400 °C": {"r²SCAN": 4.3, "PBEsol": 5.6, "RPBE": 5.3, "spread": 1.3}}, "in_r²SCAN": {"start's_distance_from_the_void_Å": 1.2, "at_the_start": {"neighbours": {"Si": {"count": 1, "shortest_Å": 2.54, "mean_Å": 2.54}, "Ta": {"count": 4, "shortest_Å": 2.45, "mean_Å": 2.72}, "W": {"count": 2, "shortest_Å": 2.41, "mean_Å": 2.48}}, "charge_e": -1.11, "volume_Å³": 17.3, "moment_μB": 0.0, "atoms_near": "W -2.27 0.81 0.04; Ta 2.23 0.16 1.00; Ta 1.37 -0.65 -2.00; Si -1.96 -1.60 0.20; W -0.66 1.35 -2.07; Si 1.10 2.42 0.09; Ta -0.62 -0.57 2.58; Ta -1.96 -1.10 -2.27; Si 1.78 -2.93 -0.93; W 1.04 2.05 2.74; Si -1.99 1.71 2.45"}, "host_atoms_displaced_over_1_Å_at_the_start": {"Si": 1}, "rise_in_the_cell's_pressure_on_insertion_GPa": 1.77, "estimated_change_at_a_relaxed_volume_eV": {"solution_energy": -0.07, "barrier": 0.02}, "at_the_top": {"neighbours": {"Si": {"count": 2, "shortest_Å": 2.33, "mean_Å": 2.48}, "Ta": {"count": 4, "shortest_Å": 2.47, "mean_Å": 2.53}}, "charge_e": -1.21, "volume_Å³": 17.3, "moment_μB": 0.0, "atoms_near": "Si -2.32 -0.09 -0.17; Ta 1.87 1.53 0.51; Ta -0.89 -2.04 -1.13; Ta -0.91 0.85 2.22; Ta 0.87 0.83 -2.30; Si 1.61 -1.50 -1.44; Si -0.96 -2.10 1.94; Si 2.81 -0.95 0.79; W 1.23 -1.21 2.76; W -2.30 2.31 -0.36; Ta 1.11 -3.14 0.67; Ta -2.23 0.37 -2.68"}, "moving_most_across_the_top": "the guest", "at_the_end": {"neighbours": {"Si": {"count": 2, "shortest_Å": 2.45, "mean_Å": 2.51}, "Ta": {"count": 5, "shortest_Å": 2.51, "mean_Å": 2.63}, "W": {"count": 1, "shortest_Å": 2.51, "mean_Å": 2.51}}, "charge_e": -1.3, "volume_Å³": 16.2, "moment_μB": 0.0}, "jump_Å": 2.2, "neighbours_left_behind": 3, "other_atoms_that_moved_over_1_Å": ["Si 1.0"], "band": [[0.0, 0.0], [0.3, 0.1], [0.5, 0.24], [0.9, 0.46], [1.2, 0.81], [1.6, 1.13], [2.0, 0.8], [2.2, 0.63]], "other_bands'_tops_eV": ["1.13", "1.13", "1.57 (unfinished)", "1.57 (unfinished)", "1.65 (unfinished)"], "moved_with_spin": false, "rise_in_the_cell's_pressure_from_start_to_top_GPa": -0.26}}, {"cell": 1, "solution_energy_eV": {"r²SCAN": 0.28, "PBEsol": 0.12, "RPBE": 0.39}, "barrier_eV": {"r²SCAN": 1.14, "PBEsol": 0.89, "RPBE": 0.96}, "top_over_the_element_eV": {"r²SCAN": 1.42, "PBEsol": 1.0, "RPBE": 1.35}, "end_over_start_eV": {"r²SCAN": 0.88, "PBEsol": 0.68, "RPBE": 0.74}, "log10_of_the_hop's_rate_per_s": {"100 °C": {"r²SCAN": -2.5, "PBEsol": 0.9, "RPBE": -0.1, "spread": 3.4}, "400 °C": {"r²SCAN": 4.6, "PBEsol": 6.5, "RPBE": 5.9, "spread": 1.9}}, "in_r²SCAN": {"start's_distance_from_the_void_Å": 2.0, "at_the_start": {"neighbours": {"Si": {"count": 2, "shortest_Å": 2.58, "mean_Å": 2.59}, "Ta": {"count": 2, "shortest_Å": 2.44, "mean_Å": 2.5}, "W": {"count": 3, "shortest_Å": 2.41, "mean_Å": 2.6}}, "charge_e": -1.11, "volume_Å³": 17.4, "moment_μB": 0.0, "atoms_near": "W -0.11 0.01 2.40; Ta -1.05 1.18 -1.86; Ta -2.50 -0.27 0.52; Si 1.26 -2.07 -0.86; Si 1.67 1.55 1.25; W -0.37 -2.34 1.20; W -0.97 2.45 0.79; Ta 3.21 0.32 -0.62; Si -2.48 -0.89 -2.11; Ta 1.83 2.59 -1.34; W 1.79 -0.68 -2.88; Si -2.34 -2.65 -0.44; Si 2.03 -2.00 2.16"}, "host_atoms_displaced_over_1_Å_at_the_start": {"Si": 1, "Ta": 1}, "rise_in_the_cell's_pressure_on_insertion_GPa": 1.68, "estimated_change_at_a_relaxed_volume_eV": {"solution_energy": -0.06, "barrier": 0.01}, "at_the_top": {"neighbours": {"Si": {"count": 4, "shortest_Å": 2.32, "mean_Å": 2.4}, "Ta": {"count": 4, "shortest_Å": 2.51, "mean_Å": 2.56}, "W": {"count": 1, "shortest_Å": 2.45, "mean_Å": 2.45}}, "charge_e": -1.68, "volume_Å³": 15.8, "moment_μB": 0.0, "atoms_near": "Si -1.16 1.48 -1.36; Si -1.58 -1.40 0.99; Si 2.39 -0.26 0.26; W 0.57 -0.78 2.25; Ta -1.49 1.43 1.42; Ta 1.30 2.15 -0.23; Si 1.07 -0.83 -2.14; Ta 0.60 -2.53 -0.01; Ta -1.47 -1.26 -1.78; Ta 0.55 1.44 -3.23"}, "moving_most_across_the_top": "Si, 2.3 Å from the guest", "at_the_end": {"neighbours": {"Si": {"count": 4, "shortest_Å": 2.27, "mean_Å": 2.48}, "Ta": {"count": 4, "shortest_Å": 2.54, "mean_Å": 2.55}, "W": {"count": 1, "shortest_Å": 2.37, "mean_Å": 2.37}}, "charge_e": -1.57, "volume_Å³": 16.0, "moment_μB": 0.0}, "jump_Å": 2.49, "neighbours_left_behind": 3, "other_atoms_that_moved_over_1_Å": ["Ta 1.8", "Si 1.3", "Si 1.3", "Si 1.2", "Ta 1.1"], "band": [[0.0, 0.0], [0.2, 0.18], [0.4, 0.64], [0.5, 0.33], [0.6, 0.05], [0.8, 0.33], [1.4, 0.65], [1.8, 0.79], [2.1, 0.89], [2.3], [2.5, 0.7]], "other_bands'_tops_eV": ["1.01", "1.01", "1.30", "1.30 (unfinished)", "1.66 (unfinished)"], "moved_with_spin": false, "rise_in_the_cell's_pressure_from_start_to_top_GPa": -0.22}}, {"cell": 2, "solution_energy_eV": {"r²SCAN": -0.94, "PBEsol": -1.17, "RPBE": -0.85}, "barrier_eV": {"r²SCAN": 2.38, "PBEsol": 2.32, "RPBE": 2.14}, "top_over_the_element_eV": {"r²SCAN": 1.44, "PBEsol": 1.15, "RPBE": 1.29}, "end_over_start_eV": {"r²SCAN": 1.61, "PBEsol": 1.63, "RPBE": 1.54}, "log10_of_the_hop's_rate_per_s": {"100 °C": {"r²SCAN": -19.2, "PBEsol": -18.4, "RPBE": -16.0, "spread": 3.2}, "400 °C": {"r²SCAN": -4.7, "PBEsol": -4.2, "RPBE": -2.9, "spread": 1.8}}, "in_r²SCAN": {"start's_distance_from_the_void_Å": 0.4, "at_the_start": {"neighbours": {"Si": {"count": 2, "shortest_Å": 2.47, "mean_Å": 2.49}, "Ta": {"count": 4, "shortest_Å": 2.45, "mean_Å": 2.53}, "W": {"count": 2, "shortest_Å": 2.43, "mean_Å": 2.47}}, "charge_e": -1.42, "volume_Å³": 15.7, "moment_μB": 0.0, "atoms_near": "W -1.36 1.34 1.51; Ta 0.71 -0.77 2.21; Ta 1.75 0.58 -1.63; Si -1.98 -1.16 0.92; W 1.25 1.98 0.87; Si -0.84 1.65 -1.68; Ta 0.29 -2.44 -0.56; Ta -1.69 -0.81 -1.95; W 3.20 0.10 0.73; Si 0.55 -1.42 -3.06; Si 2.42 -2.37 0.93"}, "host_atoms_displaced_over_1_Å_at_the_start": {}, "rise_in_the_cell's_pressure_on_insertion_GPa": 1.5, "estimated_change_at_a_relaxed_volume_eV": {"solution_energy": -0.05, "barrier": -0.08}, "at_the_top": {"neighbours": {"Si": {"count": 1, "shortest_Å": 2.62, "mean_Å": 2.62}, "Ta": {"count": 4, "shortest_Å": 2.39, "mean_Å": 2.54}, "W": {"count": 1, "shortest_Å": 2.4, "mean_Å": 2.4}}, "charge_e": -1.23, "volume_Å³": 17.2, "moment_μB": 0.0, "atoms_near": "Ta -0.99 -0.29 -2.16; W -0.59 1.90 1.35; Ta 1.09 -2.03 -0.74; Ta 1.49 -0.19 1.93; Si -0.13 2.14 -1.49; Si -1.50 -0.29 2.40; Ta 2.29 1.04 -1.49; W -1.55 -2.82 -0.50; W 1.96 2.64 0.88; Ta -2.55 2.30 -0.69; Si 1.32 -0.85 -3.14; Ta -3.40 -0.62 -0.68"}, "moving_most_across_the_top": "the guest", "at_the_end": {"neighbours": {"Si": {"count": 1, "shortest_Å": 2.41, "mean_Å": 2.41}, "Ta": {"count": 6, "shortest_Å": 2.47, "mean_Å": 2.71}, "W": {"count": 2, "shortest_Å": 2.48, "mean_Å": 2.53}}, "charge_e": -1.48, "volume_Å³": 17.1, "moment_μB": 0.0}, "jump_Å": 2.05, "neighbours_left_behind": 3, "other_atoms_that_moved_over_1_Å": ["Si 1.9", "Ta 1.5"], "band": [[0.0, 0.0], [0.1, 0.2], [0.1, 0.75], [0.1, 1.21], [0.2, 1.81], [0.3, 2.08], [0.5, 2.21], [0.9, 2.34], [1.3, 2.22], [1.8, 1.79], [2.0, 1.7]], "other_bands'_tops_eV": ["2.62 (unfinished)", "2.62 (unfinished)", "2.75 (unfinished)", "2.83 (unfinished)", "3.02 (unfinished)"], "moved_with_spin": false, "rise_in_the_cell's_pressure_from_start_to_top_GPa": 0.99}}, {"cell": 2, "solution_energy_eV": {"r²SCAN": -0.42, "PBEsol": -0.69, "RPBE": -0.39}, "barrier_eV": {"r²SCAN": 0.98, "PBEsol": 1.04, "RPBE": 0.91}, "top_over_the_element_eV": {"r²SCAN": 0.55, "RPBE": 0.52}, "end_over_start_eV": {"r²SCAN": 0.47, "PBEsol": 0.58, "RPBE": 0.49}, "log10_of_the_hop's_rate_per_s": {"100 °C": {"r²SCAN": -0.3, "PBEsol": -1.2, "RPBE": 0.6, "spread": 1.8}, "400 °C": {"r²SCAN": 5.8, "PBEsol": 5.4, "RPBE": 6.3, "spread": 0.9}}, "in_r²SCAN": {"start's_distance_from_the_void_Å": 0.5, "at_the_start": {"neighbours": {"Si": {"count": 1, "shortest_Å": 2.44, "mean_Å": 2.44}, "Ta": {"count": 5, "shortest_Å": 2.4, "mean_Å": 2.51}, "W": {"count": 1, "shortest_Å": 2.41, "mean_Å": 2.41}}, "charge_e": -1.53, "volume_Å³": 16.2, "moment_μB": 0.0, "atoms_near": "Ta -0.17 -2.33 0.52; Ta -1.28 1.60 -1.26; W 1.44 1.88 0.45; Si 1.83 -0.80 -1.40; Ta 1.82 -0.48 1.68; Ta -1.27 0.56 2.15; Ta -0.63 -1.15 -2.31; Si -2.70 -0.29 -0.15; Si -0.75 2.96 1.13; Ta 1.31 1.46 -2.80"}, "host_atoms_displaced_over_1_Å_at_the_start": {}, "rise_in_the_cell's_pressure_on_insertion_GPa": 1.71, "estimated_change_at_a_relaxed_volume_eV": {"solution_energy": -0.06, "barrier": -0.06}, "at_the_top": {"neighbours": {"Si": {"count": 1, "shortest_Å": 2.35, "mean_Å": 2.35}, "Ta": {"count": 4, "shortest_Å": 2.36, "mean_Å": 2.62}, "W": {"count": 1, "shortest_Å": 2.32, "mean_Å": 2.32}}, "charge_e": -1.33, "volume_Å³": 17.2, "moment_μB": 0.0, "atoms_near": "W 2.11 0.64 -0.71; Si -1.27 1.91 0.51; Ta -1.81 -0.55 1.41; Ta 1.54 -1.61 1.00; Ta -1.32 0.27 -2.06; Si 1.31 -1.64 -1.96; Ta -0.59 -3.10 -0.46; Si 0.99 -0.25 3.10; Si 0.48 2.39 -2.20; Si -2.87 -1.50 -0.98; Ta 0.57 2.53 2.32"}, "moving_most_across_the_top": "the guest", "at_the_end": {"neighbours": {"Si": {"count": 2, "shortest_Å": 2.26, "mean_Å": 2.43}, "Ta": {"count": 5, "shortest_Å": 2.44, "mean_Å": 2.68}, "W": {"count": 1, "shortest_Å": 2.32, "mean_Å": 2.32}}, "charge_e": -1.51, "volume_Å³": 17.3, "moment_μB": 0.0}, "jump_Å": 2.44, "neighbours_left_behind": 3, "other_atoms_that_moved_over_1_Å": ["W 1.1"], "band": [[0.0, 0.0], [0.1, 0.31], [0.4, 0.71], [0.8, 0.77], [1.4, 0.93], [2.0, 0.67], [2.4, 0.46]], "other_bands'_tops_eV": ["0.93", "0.93", "1.68 (unfinished)"], "moved_with_spin": false, "rise_in_the_cell's_pressure_from_start_to_top_GPa": 0.66}}, {"cell": 3, "doubts": ["Some of these results are doubtful; see the notes after them."], "solution_energy_eV": {"r²SCAN": -0.93, "PBEsol": -1.15, "RPBE": -0.8}, "barrier_eV": {"r²SCAN": 0.72, "PBEsol": 0.73, "RPBE": 0.65}, "top_over_the_element_eV": {"r²SCAN": -0.21, "PBEsol": -0.41, "RPBE": -0.14}, "end_over_start_eV": {"r²SCAN": -0.11, "PBEsol": -0.01, "RPBE": -0.08}, "log10_of_the_hop's_rate_per_s": {"100 °C": {"r²SCAN": 3.2, "PBEsol": 3.0, "RPBE": 4.0, "spread": 1.0}, "400 °C": {"r²SCAN": 7.8, "PBEsol": 7.6, "RPBE": 8.2, "spread": 0.6}}, "host_settled_by_eV": {"r²SCAN": 0.33}, "in_r²SCAN": {"start's_distance_from_the_void_Å": 0.6, "at_the_start": {"neighbours": {"Si": {"count": 1, "shortest_Å": 2.39, "mean_Å": 2.39}, "Ta": {"count": 5, "shortest_Å": 2.37, "mean_Å": 2.52}, "W": {"count": 1, "shortest_Å": 2.64, "mean_Å": 2.64}}, "charge_e": -1.51, "volume_Å³": 17.0, "moment_μB": 0.0, "atoms_near": "Ta 0.58 0.70 -2.19; Ta 0.11 -1.79 1.56; Si 0.92 2.21 -0.02; Ta -2.48 0.35 -0.30; Ta -0.61 1.47 2.09; W 2.41 -1.05 -0.25; Ta 0.00 -2.37 -1.26; Si 1.69 0.32 2.32; Si -1.40 2.50 -1.51; Si -1.94 -0.68 2.67"}, "host_atoms_displaced_over_1_Å_at_the_start": {}, "rise_in_the_cell's_pressure_on_insertion_GPa": 1.39, "estimated_change_at_a_relaxed_volume_eV": {"solution_energy": -0.06, "barrier": -0.03}, "at_the_top": {"neighbours": {"Si": {"count": 1, "shortest_Å": 2.55, "mean_Å": 2.55}, "Ta": {"count": 5, "shortest_Å": 2.36, "mean_Å": 2.48}}, "charge_e": -1.44, "volume_Å³": 17.9, "moment_μB": 0.0, "atoms_near": "Ta -1.84 1.46 -0.18; Ta 1.28 -0.95 1.77; Ta 1.19 -1.74 -1.20; Ta 1.34 1.29 -1.72; Si -1.34 -0.62 -2.07; Ta -1.69 -1.71 1.21; Si -0.78 0.24 2.96; Ta 0.37 2.46 2.37; W 3.49 -0.25 -0.08; Si 1.87 2.98 0.19"}, "moving_most_across_the_top": "the guest", "at_the_end": {"neighbours": {"Si": {"count": 1, "shortest_Å": 2.29, "mean_Å": 2.29}, "Ta": {"count": 6, "shortest_Å": 2.4, "mean_Å": 2.5}}, "charge_e": -1.75, "volume_Å³": 16.8, "moment_μB": 0.0}, "jump_Å": 2.39, "neighbours_left_behind": 3, "other_atoms_that_moved_over_1_Å": ["Ta 1.2"], "band": [[0.0, 0.0], [0.3, 0.2], [0.9, 0.57], [1.4, 0.73], [1.7, 0.59], [2.2, 0.11], [2.4, -0.11]], "other_bands'_tops_eV": ["0.73", "1.43 (unfinished)", "1.47 (unfinished)"], "moved_with_spin": false, "rise_in_the_cell's_pressure_from_start_to_top_GPa": 0.34}, "notes_on_the_results": {"doubts": ["The host settled by 0.3 eV around this guest, so its cell is no longer quite the one that other guests met."]}}, {"cell": 3, "solution_energy_eV": {"r²SCAN": -0.73, "PBEsol": -0.99, "RPBE": -0.62}, "end_over_start_eV": {"PBEsol": 0.46, "RPBE": 0.36}, "log10_of_the_hop's_rate_per_s": {"100 °C": {"r²SCAN": 0.5, "PBEsol": 0.8, "RPBE": 0.8, "spread": 0.3}, "400 °C": {"r²SCAN": 6.3, "PBEsol": 6.5, "RPBE": 6.4, "spread": 0.2}}, "in_r²SCAN": {"start's_distance_from_the_void_Å": 2.1, "at_the_start": {"neighbours": {"Ta": {"count": 4, "shortest_Å": 2.35, "mean_Å": 2.54}, "W": {"count": 3, "shortest_Å": 2.37, "mean_Å": 2.41}}, "charge_e": -1.36, "volume_Å³": 15.3, "moment_μB": 0.0, "atoms_near": "Ta -2.17 0.20 0.87; Ta 1.88 0.79 -1.18; W 0.64 -2.08 -0.93; W 0.46 1.63 1.70; W -0.88 0.18 -2.28; Ta 0.37 -1.34 2.26; Ta -0.41 2.63 -0.82; Si -1.58 -2.30 0.74; Si 2.67 0.55 1.59; Si 3.03 -1.50 -1.15"}, "host_atoms_displaced_over_1_Å_at_the_start": {}, "rise_in_the_cell's_pressure_on_insertion_GPa": 1.85, "estimated_change_at_a_relaxed_volume_eV": {"solution_energy": -0.08, "barrier": 0.03}, "at_the_top": {"neighbours": {"Si": {"count": 2, "shortest_Å": 2.24, "mean_Å": 2.3}, "Ta": {"count": 3, "shortest_Å": 2.42, "mean_Å": 2.48}, "W": {"count": 2, "shortest_Å": 2.51, "mean_Å": 2.59}}, "charge_e": -1.61, "volume_Å³": 16.5, "moment_μB": 0.0, "atoms_near": "Si 0.84 -0.85 -1.90; Si 0.60 1.98 1.14; Ta -1.50 -0.31 1.88; Ta 1.56 -1.82 0.71; Ta -0.36 1.67 -1.84; W -1.97 -0.60 -1.43; W 2.22 1.29 -0.76; Si 1.02 -0.08 2.58; Ta -1.34 -2.99 0.08; W -1.64 2.71 0.99"}, "moving_most_across_the_top": "the guest", "at_the_end": {"neighbours": {"Si": {"count": 1, "shortest_Å": 2.19, "mean_Å": 2.19}, "Ta": {"count": 4, "shortest_Å": 2.44, "mean_Å": 2.59}, "W": {"count": 3, "shortest_Å": 2.32, "mean_Å": 2.59}}, "charge_e": -1.62, "volume_Å³": 16.6, "moment_μB": 0.0}, "jump_Å": 2.74, "neighbours_left_behind": 4, "other_atoms_that_moved_over_1_Å": ["W 1.1"], "band": [[0.0, 0.0], [0.2, 0.1], [0.8, 0.38], [1.4, 0.36], [1.9, 0.15], [1.9, 0.31], [1.9, 0.2], [2.0, 0.47], [2.2, 0.88], [2.4, 0.67], [2.7, 0.25]], "other_bands'_tops_eV": ["0.88", "0.93", "1.52 (unfinished)", "1.65 (unfinished)", "1.15 (unfinished)"], "moved_with_spin": false, "rise_in_the_cell's_pressure_from_start_to_top_GPa": -0.42}}], "run_times": ["a search for paths on the learned potential PET-MAD-S 1.6 (101 atoms): 2,024 s on 16 vCPUs (Intel Xeon).", "r²SCAN relaxations and elastic bands in our DFT code, for a guest in a void, 14 runs (101 atoms): 39 to 117 s each on one H100.", "searches for saddles and their ends with a learned potential, and not DFT, 7 runs (101 atoms): 37 to 151 s each on one shared H100.", "a search for paths on the learned potential PET-MAD-S 1.6 (101 atoms): 699 s on 4 vCPUs (AMD EPYC).", "searches for lower electronic states, and single points in r²SCAN, PBEsol and RPBE, in our DFT code, 8 runs (100 to 101 atoms): 42 to 129 s each on one H100.", "r²SCAN relaxation of an element's crystal in our DFT code (4 atoms): 27 s on 8 vCPUs (AMD EPYC).", "PBEsol relaxation of an element's crystal in our DFT code (4 atoms): 21 s on 8 vCPUs (AMD EPYC).", "RPBE relaxation of an element's crystal in our DFT code (4 atoms): 36 s on 8 vCPUs (AMD EPYC).", "searches for lower electronic states, and single points in r²SCAN, PBEsol and RPBE, in our DFT code, 2 runs (100 atoms): 38 to 43 s each on one H200."]}